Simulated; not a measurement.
{"series": "decomposition of an adsorbed fragment, as the site changes (reaction: SiH₂* → SiH* + H*; crystal: Si; face: (001)-2×1; cover of the other sites: none; a guest atom: with one Ge atom in the nearest like top site that isn't bonded to the site)", "what_changes": "the site", "about": "These values are gathered from the members' own records, and the series may have further members that aren't given here. A pair of members is compared in the methods that have both. The methods disagree on it if two put it in opposite orders, each by more than any stated margin, and it's otherwise too close to tell if one is within that margin. Signs are counted likewise. A percentage is null where the mean size is within the margin. Agreement between methods doesn't show that they're right.", "quantities": [{"quantity": "the barrier from the lowest earlier minimum on the surface to the saddle, in eV", "methods_and_checks": ["Plane-wave PAW DFT on slabs in the DFT code, with no zero-point terms. A learned potential proposed the structures, r²SCAN+rVV10 converged them, and any other method is a single point on those. This sort of step missed our check against measurements. Against a barrier that we estimated from the measured lifetime of SiH₃ on Si(001) and an assumed prefactor, with zero-point terms added and the lowest of our mechanisms, r²SCAN+rVV10 was 0.34 eV too low (36% of its size). On the same structures the error was 0.34 eV (37%) in HSE06-D3(BJ), 0.53 eV (56%) in rev-vdW-DF2, 0.40 eV (43%) in RPBE. RPBE has no dispersion term, so can put a state that dispersion binds, as it does a large adsorbed molecule, far too high. The methods' agreement is therefore also counted without it."], "members": [{"member": "bridging neighbouring atoms of two dimers in one row (Si and Si)", "note": "Its own record lists a doubt.", "r²SCAN+rVV10": 1.01, "HSE06-D3(BJ)": 1.13, "rev-vdW-DF2": 0.75, "RPBE": 0.79}, {"member": "bridging the two atoms of one dimer (Si and Si)", "note": "Its own record lists a doubt.", "r²SCAN+rVV10": 1.09, "HSE06-D3(BJ)": 1.2, "rev-vdW-DF2": 1.01, "RPBE": 1.04}], "agreement": {"margin": 0.03, "all methods but RPBE": {"on_each_member's_sign": {"agree": 2, "disagree": 0}, "on_each_pair's_order": {"agree": 1, "disagree": 0}}, "all methods": {"on_each_member's_sign": {"agree": 2, "disagree": 0}, "on_each_pair's_order": {"agree": 1, "disagree": 0}}, "HSE06-D3(BJ) against r²SCAN+rVV10": {"on_each_member's_sign": {"agree": 2, "disagree": 0}, "on_each_pair's_order": {"agree": 1, "disagree": 0}, "mean_difference": 0.115, "mean_absolute_difference_as_percent_of_the_mean_size": 11.0, "mean_absolute_difference_in_changes_between_members_as_percent_of_their_mean_size": 12.5}, "rev-vdW-DF2 against r²SCAN+rVV10": {"on_each_member's_sign": {"agree": 2, "disagree": 0}, "on_each_pair's_order": {"agree": 1, "disagree": 0}, "mean_difference": -0.17, "mean_absolute_difference_as_percent_of_the_mean_size": 16.2, "mean_absolute_difference_in_changes_between_members_as_percent_of_their_mean_size": 225.0}, "RPBE against r²SCAN+rVV10": {"on_each_member's_sign": {"agree": 2, "disagree": 0}, "on_each_pair's_order": {"agree": 1, "disagree": 0}, "mean_difference": -0.135, "mean_absolute_difference_as_percent_of_the_mean_size": 12.9, "mean_absolute_difference_in_changes_between_members_as_percent_of_their_mean_size": 212.5}}}, {"quantity": "the largest rise on the whole way from the reactants to the products, any desorption included, in eV", "methods_and_checks": ["Plane-wave PAW DFT on slabs in the DFT code, with no zero-point terms. A learned potential proposed the structures, r²SCAN+rVV10 converged them, and any other method is a single point on those. This sort of step missed our check against measurements. Against a barrier that we estimated from the measured lifetime of SiH₃ on Si(001) and an assumed prefactor, with zero-point terms added and the lowest of our mechanisms, r²SCAN+rVV10 was 0.34 eV too low (36% of its size). On the same structures the error was 0.34 eV (37%) in HSE06-D3(BJ), 0.53 eV (56%) in rev-vdW-DF2, 0.40 eV (43%) in RPBE. RPBE has no dispersion term, so can put a state that dispersion binds, as it does a large adsorbed molecule, far too high. The methods' agreement is therefore also counted without it."], "members": [{"member": "bridging neighbouring atoms of two dimers in one row (Si and Si)", "note": "Its own record lists a doubt.", "r²SCAN+rVV10": 1.01, "HSE06-D3(BJ)": 1.13, "rev-vdW-DF2": 0.75, "RPBE": 0.79}, {"member": "bridging the two atoms of one dimer (Si and Si)", "note": "Its own record lists a doubt.", "r²SCAN+rVV10": 1.09, "HSE06-D3(BJ)": 1.2, "rev-vdW-DF2": 1.01, "RPBE": 1.04}], "agreement": {"margin": 0.03, "all methods but RPBE": {"on_each_member's_sign": {"agree": 2, "disagree": 0}, "on_each_pair's_order": {"agree": 1, "disagree": 0}}, "all methods": {"on_each_member's_sign": {"agree": 2, "disagree": 0}, "on_each_pair's_order": {"agree": 1, "disagree": 0}}, "HSE06-D3(BJ) against r²SCAN+rVV10": {"on_each_member's_sign": {"agree": 2, "disagree": 0}, "on_each_pair's_order": {"agree": 1, "disagree": 0}, "mean_difference": 0.115, "mean_absolute_difference_as_percent_of_the_mean_size": 11.0, "mean_absolute_difference_in_changes_between_members_as_percent_of_their_mean_size": 12.5}, "rev-vdW-DF2 against r²SCAN+rVV10": {"on_each_member's_sign": {"agree": 2, "disagree": 0}, "on_each_pair's_order": {"agree": 1, "disagree": 0}, "mean_difference": -0.17, "mean_absolute_difference_as_percent_of_the_mean_size": 16.2, "mean_absolute_difference_in_changes_between_members_as_percent_of_their_mean_size": 225.0}, "RPBE against r²SCAN+rVV10": {"on_each_member's_sign": {"agree": 2, "disagree": 0}, "on_each_pair's_order": {"agree": 1, "disagree": 0}, "mean_difference": -0.135, "mean_absolute_difference_as_percent_of_the_mean_size": 12.9, "mean_absolute_difference_in_changes_between_members_as_percent_of_their_mean_size": 212.5}}}, {"quantity": "the reaction energy, in eV", "methods_and_checks": ["Plane-wave PAW DFT on slabs in the DFT code, with no zero-point terms. A learned potential proposed the structures, r²SCAN+rVV10 converged them, and any other method is a single point on those. This sort of step missed our check against measurements. Against a barrier that we estimated from the measured lifetime of SiH₃ on Si(001) and an assumed prefactor, with zero-point terms added and the lowest of our mechanisms, r²SCAN+rVV10 was 0.34 eV too low (36% of its size). On the same structures the error was 0.34 eV (37%) in HSE06-D3(BJ), 0.53 eV (56%) in rev-vdW-DF2, 0.40 eV (43%) in RPBE. RPBE has no dispersion term, so can put a state that dispersion binds, as it does a large adsorbed molecule, far too high. The methods' agreement is therefore also counted without it."], "members": [{"member": "bridging neighbouring atoms of two dimers in one row (Si and Si)", "note": "Its own record lists a doubt.", "r²SCAN+rVV10": -0.39, "HSE06-D3(BJ)": -0.34, "rev-vdW-DF2": -0.54, "RPBE": -0.43}, {"member": "bridging the two atoms of one dimer (Si and Si)", "note": "Its own record lists a doubt.", "r²SCAN+rVV10": 0.07, "HSE06-D3(BJ)": 0.14, "rev-vdW-DF2": 0.17, "RPBE": 0.21}], "agreement": {"margin": 0.03, "all methods but RPBE": {"on_each_member's_sign": {"agree": 2, "disagree": 0}, "on_each_pair's_order": {"agree": 1, "disagree": 0}}, "all methods": {"on_each_member's_sign": {"agree": 2, "disagree": 0}, "on_each_pair's_order": {"agree": 1, "disagree": 0}}, "HSE06-D3(BJ) against r²SCAN+rVV10": {"on_each_member's_sign": {"agree": 2, "disagree": 0}, "on_each_pair's_order": {"agree": 1, "disagree": 0}, "mean_difference": 0.06, "mean_absolute_difference_as_percent_of_the_mean_size": 26.1, "mean_absolute_difference_in_changes_between_members_as_percent_of_their_mean_size": 4.3}, "rev-vdW-DF2 against r²SCAN+rVV10": {"on_each_member's_sign": {"agree": 2, "disagree": 0}, "on_each_pair's_order": {"agree": 1, "disagree": 0}, "mean_difference": -0.025, "mean_absolute_difference_as_percent_of_the_mean_size": 54.3, "mean_absolute_difference_in_changes_between_members_as_percent_of_their_mean_size": 54.3}, "RPBE against r²SCAN+rVV10": {"on_each_member's_sign": {"agree": 2, "disagree": 0}, "on_each_pair's_order": {"agree": 1, "disagree": 0}, "mean_difference": 0.05, "mean_absolute_difference_as_percent_of_the_mean_size": 39.1, "mean_absolute_difference_in_changes_between_members_as_percent_of_their_mean_size": 39.1}}}]}